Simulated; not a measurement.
{"formula": "Sr2Zn2Sn3", "space_group": "Cmcm", "property": "optical response and colour of a metal", "method": {"name": "r²SCAN", "program": "dft", "known_error": "In our tests on 21 metals, its reflectance near 633 nm missed the measured one by 4 percentage points in the median, but by 19 to 28 in copper, TiN and AuAl₂, and in an earlier test by 38 in VN."}, "notes": ["The spectrum is that of independent particles, without local fields or spin–orbit coupling. The free electrons' damping isn't calculated, but taken as 0.1 eV. The transitions between bands are smeared by 0.1 eV, and their lifetimes, which would smooth peaks and dips, are left out.", "A reflectance is a flat surface's at normal incidence, and the colour is that of its mirror reflection in daylight. They and ε are means over polarisations. The film is free-standing and has that mean ε, and the sunlight is AM1.5G. The sphere is far smaller than the wavelength, and a value for a range is a mean over photon energy.", "The lowest plasmon is taken as the first energy at which ε₁ rises through zero with an ε₂ under 2, or under 5 if that zero is sharp. The strongest peak of energy loss can lie far higher. Over 8 eV ε₁ often grazes zero, so the plasmon can be many eV wide, and another zero could have counted. Its energy hasn't been tested against measurement."], "values": {"unscreened_plasma_energy_of_free_electrons_eV": 2.78, "least_unscreened_plasma_energy_over_polarisations_eV": 1.85, "polarisation_of_plasmon_and_onset": "along a", "lowest_plasmon_eV": 11.95, "interband_onset_eV": null, "reflectance_percent": {"450 nm": 56, "550 nm": 59, "633 nm": 58, "650 nm": 58}, "permittivity_at_633_nm": {"ε1": 1.8, "ε2": 27}, "interband_ε2": {"0.5 eV": 31, "0.75 eV": 26, "1 eV": 23, "1.25 eV": 22, "1.5 eV": 24, "2 eV": 27, "3 eV": 14, "5 eV": 4.8}, "colour_CIELAB": {"L*": 81, "a*": -1, "b*": 2, "C*": 2}, "sunlight_absorbed_by_an_opaque_piece_percent": 43, "daylight_through_a_10_nm_film_percent": 18, "width_of_hyperbolic_range_eV": 0.0, "absorption_of_a_small_sphere_in_water_um2_per_um3": {"400 to 700 nm": 15, "700 to 1350 nm": 4.7}, "mean_interband_ε2_from_800_to_2500_nm": 24}, "structure": {"cell": {"a": 5.056, "b": 20.478, "c": 7.282}, "sites": [["Sr", "4c", 0, 0.0475, 0.25], ["Sr", "4c", 0, 0.8409, 0.25], ["Zn", "8f", 0, 0.307, 0.5681], ["Sn", "4c", 0, 0.2222, 0.25], ["Sn", "8f", 0, 0.4327, 0.0564]], "relaxed_in": "r²SCAN", "starting_structure": "a calculated one from the Alexandria database"}, "ground_state": {"method": "r²SCAN", "program": "dft", "energy_above_hull_meV_per_atom": 66, "magnetic_order": "none"}, "notes_on_the_results": {"notes": ["The free electrons' plasma energy is 2.78 eV (3.8 along a, 2.3 along b and 1.8 along c). The plasmon is given for light polarised along a, where the crystal conducts best. That polarisation's ε₁ first rises through zero at 1.66 eV, but with an ε₂ of 16 that is too damped to count as a plasmon. The lowest zero that is sharp, or has little loss, is the plasmon at 11.95 eV.", "Up to 8 eV, the mean ε₂ of the transitions between bands has a local peak of 28 at 1.8 eV. For light polarised along a, the ε₂ of the transitions between bands is already over 1 at 0.3 eV, the lowest energy that is looked at, so no onset is given. A clear window, in which it stays under 1 just above the plasmon, is looked for only where the plasmon lies under 5 eV.", "At 633 nm, by axis, ε is −0.32 + 17i along a, −6.7 + 31i along b and 13 + 33i along c. Depending on the polarisation, it reflects 51% along a, 65% along b and 58% along c, a contrast of 13 points by the unrounded values.", "The absorption of a small sphere of it in water has no strong, clear peak between 0.5 and 5 eV, but rises to 111 μm² per μm³ by 5 eV. The sphere's plasmon needs ε₁ near −3.5 and a small ε₂.", "From 0.33 eV to 1.65 eV, ε₁ is negative for one polarisation and positive for another, and that is the widest of several such stretches. But to count as hyperbolic it has to be larger in size than ε₂ in both, and no such range is 0.05 eV wide. Within that stretch it comes nearest at 0.82 eV, where ε is −19 + 24i along a, 17 + 41i along b and 15 + 18i along c."]}, "run_times": {"this_property": ["r²SCAN single point with independent-particle optics (14 atoms, 162 k-points, 211 bands, k·p interpolation between the k-points): 3.0 min on 4 vCPUs (Intel Xeon)."]}}